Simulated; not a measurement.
{"formula": "Tl3Pu2HfSe6", "space_group": "C2/m", "property": "Bader charges", "method": {"name": "r²SCAN+rVV10, with Bader's analysis of the density", "program": "our DFT code", "known_error": "In our tests on over 100 crystals, our DFT code's and VASP's mean charges of an element differed by 0.01 e in the median, and by about 0.3 e at most, in perchlorates, where our DFT code's match a calculation with all the electrons."}, "notes": ["A Bader charge is not an oxidation state: in a salt it's usually smaller, and in an alloy it also counts how the atoms share the space.", "Our own script averages the atoms' charges, and gives any maximum of the density on a bond between two like atoms of a non-metal or metalloid to those atoms.", "Electrons between the atoms, as in an electride, count as an atom's unless the density has a maximum there.", "The values leave out spin–orbit coupling.", "The remaining notes are on the crystal's structure and ground state.", "A partly filled 5f shell has several states in r²SCAN, and a calculation can end in one that is up to 0.1 eV per atom above the lowest, with another gap and another ranking of the magnetic orders. In our tests, r²SCAN's volumes for metals with moments on plutonium ran from 6% too small to 10% too large.", "The ground state's moments on plutonium are the spins alone, without the orbital moments that spin–orbit coupling brings. The real moments on plutonium, and their order, may be quite different, and in many such metals they vanish.", "DFT can miss strong correlation in the 5f bands of plutonium, so the real states at the Fermi level may be quite different.", "r²SCAN+rVV10 can give a metal moments that are too large, or that the real one lacks, and can choose the wrong order."], "caution": "The crystal's structure or ground state is in some doubt; see the notes after the results.", "structure": {"cell": {"a": 7.168, "b": 12.445, "c": 7.993, "beta": 107.4}, "sites": [["Tl", "2a", 0, 0, 0], ["Tl", "4g", 0, 0.3263, 0], ["Pu", "4h", 0, 0.1651, 0.5], ["Hf", "2d", 0, 0.5, 0.5], ["Se", "4i", 0.263, 0, 0.7115], ["Se", "8j", 0.2214, 0.3462, 0.7024]], "relaxed_in": "r²SCAN+rVV10", "starting_structure": "a calculated one from the Alexandria database"}, "values": {"mean_charges_e": {"Tl": 0.55, "Pu": 1.6, "Hf": 2.05, "Se": -1.15}, "mean_basin_volumes_Å3": {"Tl": 30.5, "Pu": 22.2, "Hf": 13.9, "Se": 31.7}}, "ground_state": {"method": "r²SCAN+rVV10", "program": "our DFT code", "energy_above_hull_meV_per_atom": 31, "magnetic_order": "ferromagnetic", "kind_of_order_is_decided_in_this_method": false}, "notes_on_the_results": {"notes": ["The remaining notes are on the crystal's structure and ground state.", "The magnetic order is undecided, since the lowest states are too close to rank with confidence."]}, "run_times": {"this_property": ["Our DFT code, r²SCAN+rVV10 single point with Bader charges (12 atoms, 294 k-points, spin-polarised): 6.3 min on 32 vCPUs (Intel Xeon)."]}}